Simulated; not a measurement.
{"formula": "Ta3B2", "space_group": "P4/mbm", "property": "optical response and colour of a metal", "method": {"name": "r²SCAN", "program": "dft", "known_error": "In our tests on 21 metals, its reflectance near 633 nm missed the measured one by 4 percentage points in the median, but by 19 to 28 in copper, TiN and AuAl₂, and in an earlier test by 38 in VN."}, "notes": ["The spectrum is that of independent particles, without local fields or spin–orbit coupling. The free electrons' damping isn't calculated, but taken as 0.1 eV. The transitions between bands are smeared by 0.1 eV, and their lifetimes, which would smooth peaks and dips, are left out.", "A reflectance is a flat surface's at normal incidence, and the colour is that of its mirror reflection in daylight. They and ε are means over polarisations. The film is free-standing and has that mean ε, and the sunlight is AM1.5G. The sphere is far smaller than the wavelength, and a value for a range is a mean over photon energy.", "The lowest plasmon is taken as the first energy at which ε₁ rises through zero with an ε₂ under 2, or under 5 if that zero is sharp. The strongest peak of energy loss can lie far higher. Over 8 eV ε₁ often grazes zero, so the plasmon can be many eV wide, and another zero could have counted. Its energy hasn't been tested against measurement."], "values": {"unscreened_plasma_energy_of_free_electrons_eV": 4.76, "least_unscreened_plasma_energy_over_polarisations_eV": 4.32, "polarisation_of_plasmon_and_onset": "along c", "lowest_plasmon_eV": 23.2, "interband_onset_eV": null, "reflectance_percent": {"450 nm": 50, "550 nm": 52, "633 nm": 52, "650 nm": 53}, "permittivity_at_633_nm": {"ε1": 4.4, "ε2": 22}, "interband_ε2": {"0.5 eV": 33, "0.75 eV": 33, "1 eV": 30, "1.25 eV": 29, "1.5 eV": 25, "2 eV": 22, "3 eV": 17, "5 eV": 12}, "colour_CIELAB": {"L*": 77, "a*": 0, "b*": 2, "C*": 2}, "sunlight_absorbed_by_an_opaque_piece_percent": 44, "daylight_through_a_10_nm_film_percent": 21, "width_of_hyperbolic_range_eV": 0.0, "absorption_of_a_small_sphere_in_water_um2_per_um3": {"400 to 700 nm": 12, "700 to 1350 nm": 5.0}, "mean_interband_ε2_from_800_to_2500_nm": 30}, "structure": {"cell": {"a": 6.183, "c": 3.289}, "sites": [["Ta", "2a", 0, 0, 0], ["Ta", "4h", 0.177, 0.677, 0.5], ["B", "4g", 0.3915, 0.8915, 0]], "relaxed_in": "r²SCAN", "starting_structure": "a calculated one from the Materials Project"}, "ground_state": {"method": "r²SCAN", "program": "dft", "energy_above_hull_meV_per_atom": 0, "magnetic_order": "none"}, "notes_on_the_results": {"notes": ["The free electrons' plasma energy is 4.76 eV (4.3 across c and 5.5 along c). The plasmon is given for light polarised along c, where the crystal conducts best. That polarisation's ε₁ first rises through zero at 1.49 eV, but with an ε₂ of 18 that is too damped to count as a plasmon. The lowest zero that is sharp, or has little loss, is the plasmon at 23.20 eV.", "For light polarised along c, the ε₂ of the transitions between bands is already over 1 at 0.3 eV, the lowest energy that is looked at, so no onset is given. A clear window, in which it stays under 1 just above the plasmon, is looked for only where the plasmon lies under 5 eV.", "At 633 nm, depending on the polarisation, it reflects 55% across c and 46% along c, a contrast of 9 points.", "The absorption of a small sphere of it in water has no strong, clear peak between 0.5 and 5 eV, but rises to 40 μm² per μm³ by 5 eV. The sphere's plasmon needs ε₁ near −3.5 and a small ε₂.", "From 0.75 eV to 1.48 eV, ε₁ is negative for one polarisation and positive for another, and that is the widest of several such stretches. But to count as hyperbolic it has to be larger in size than ε₂ in both, and no such range is 0.05 eV wide. Within that stretch it comes nearest at 1.04 eV, where ε is 9.8 + 36i across c and −14 + 25i along c."]}, "run_times": {"this_property": ["r²SCAN single point with independent-particle optics (10 atoms, 450 k-points, 71 empty bands): 13 min on 4 vCPUs (AMD EPYC)."]}}